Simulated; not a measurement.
{"formula": "B2SeS2", "space_group": "I4_1md", "property": "phonon spectrum", "method": {"name": "harmonic phonons by finite displacements in r²SCAN", "program": "The DFT code for the forces and phonopy 4.13 for the interpolation, with our own scripts for the force constants and sums", "known_error": "In our tests of r²SCAN on insulators without moments, the highest optical frequency at Γ, without any longitudinal shift, was typically 1.3% from the measured one (91 crystals) and the entropy at 298 K 1.2% (62), with nine in ten within about 6 and 4%, but one soft polar mode was 30% too low."}, "notes": ["The force constants are from frozen waves at 4 distinct wavevectors, on a superlattice that is at least 12 Å across.", "The LO–TO splitting is from Born charges and ε∞ found by perturbation theory with r²SCAN.", "The optical frequencies at Γ are without the shift of the longitudinal modes.", "The sums over the modes are given whether or not the crystal survives to each temperature, and leave out anharmonicity and thermal expansion.", "An instability between the calculated wavevectors could be missed, as could a weak one to a uniform strain.", "The Debye temperature is that of a Debye spectrum with the same mean frequency, and can lie far from the usual one, which rests on the sound waves.", "The dispersion's lines are in the reciprocal axes of the conventional cell, and run from Γ up to the wave that doubles the primitive cell. A point with * is interpolated, which is least sure for the lowest branches, and can make a real mode imaginary. At ζ = 0 the longitudinal modes have their shift for that direction.", "Wavevectors q are in the reciprocal axes of the conventional cell.", "The remaining notes are on the crystal's structure and ground state.", "The gap in r²SCAN is typically 20 to 30% too narrow, by our tests."], "structure": {"cell": {"a": 6.008, "c": 8.811}, "sites": [["B", "8b", 0, 0.2235, 0], ["Se", "4a", 0, 0, 0.6168], ["S", "8b", 0, 0.2641, 0.2163]], "relaxed_in": "r²SCAN", "starting_structure": "a calculated one from the Alexandria database"}, "values": {"has_imaginary_modes": false, "highest_frequency_cm-1": 828, "optical_frequencies_at_gamma_cm-1": [110, 110, 166, 190, 190, 192, 230, 230, 260, 311, 362, 362, 377, 414, 492, 520, 559, 574, 574, 596, 596, 639, 693, 724, 724, 748, 822], "highest_longitudinal_frequency_at_gamma_cm-1": 828, "frequencies_at_zone_boundary_cm-1": {"q = (1/2, 0, 1/2)": [77, 88, 102, 105, 143, 179, 180, 210, 214, 257, 274, 301, 303, 338, 347, 375, 414, 464, 525, 541, 575, 595, 613, 615, 665, 686, 699, 705, 734, 794], "q = (1/2, 1/2, 0)": [82, 82, 121, 121, 174, 174, 194, 194, 256, 256, 290, 290, 305, 305, 363, 363, 429, 429, 535, 535, 602, 602, 626, 626, 666, 666, 688, 688, 764, 764], "q = (0, 0, 1)": [88, 88, 110, 110, 144, 144, 185, 185, 271, 271, 310, 310, 330, 330, 338, 338, 448, 448, 528, 528, 577, 577, 596, 596, 668, 668, 702, 702, 749, 749]}, "dispersion_cm-1": {"(ζ, 0, 0)": {"ζ = 0": [0, 0, 0, 110, 111, 166, 190, 190, 192, 230, 230, 260, 311, 362, 362, 377, 414, 492, 520, 559, 574, 594, 596, 620, 639, 693, 724, 730, 748, 822], "ζ = 1/2*": [80, 94, 103, 104, 147, 181, 188, 217, 225, 241, 263, 280, 315, 336, 347, 379, 415, 467, 520, 546, 575, 591, 616, 619, 659, 685, 698, 708, 750, 781], "ζ = 1": [88, 88, 110, 110, 144, 144, 185, 185, 271, 271, 310, 310, 330, 330, 338, 338, 448, 448, 528, 528, 577, 577, 596, 596, 668, 668, 702, 702, 749, 749]}, "(ζ, ζ, 0)": {"ζ = 0": [0, 0, 0, 110, 111, 166, 190, 190, 192, 230, 230, 260, 311, 362, 362, 377, 414, 492, 520, 559, 574, 594, 596, 620, 639, 693, 724, 730, 748, 822], "ζ = 1/4*": [71, 79, 89, 125, 140, 157, 192, 193, 223, 240, 247, 280, 307, 346, 351, 376, 412, 475, 522, 550, 584, 603, 609, 622, 644, 684, 711, 716, 748, 799], "ζ = 1/2": [82, 82, 121, 121, 174, 174, 194, 194, 256, 256, 290, 290, 305, 305, 363, 363, 429, 429, 535, 535, 602, 602, 626, 626, 666, 666, 688, 688, 764, 764]}, "(0, 0, ζ)": {"ζ = 0": [0, 0, 0, 110, 110, 166, 190, 190, 192, 230, 230, 260, 311, 362, 362, 377, 414, 492, 520, 559, 574, 574, 596, 596, 661, 693, 724, 724, 748, 828], "ζ = 1/2*": [66, 66, 102, 113, 113, 158, 185, 185, 220, 261, 261, 286, 304, 354, 354, 369, 421, 481, 519, 548, 576, 576, 593, 593, 673, 699, 699, 700, 739, 802], "ζ = 1": [88, 88, 110, 110, 144, 144, 185, 185, 271, 271, 310, 310, 330, 330, 338, 338, 448, 448, 528, 528, 577, 577, 596, 596, 668, 668, 702, 702, 749, 749]}}, "density_of_states": {"bin_width_cm-1": 50, "percent_of_modes": [0, 7, 8, 8, 7, 8, 8, 6, 4, 3, 6, 7, 7, 10, 6, 3, 1]}, "mean_frequency_cm-1": 404, "mean_frequency_by_element_cm-1": {"B": 596, "Se": 161, "S": 333}, "debye_temperature_of_the_mean_frequency_K": 775, "widest_gap_cm-1": 33, "branch_groups": [{"branches": 16, "range_cm-1": [0, 379], "kinetic_energy_percent": {"S": 55, "Se": 37}}, {"branches": 2, "range_cm-1": [412, 492], "kinetic_energy_percent": {"S": 92}}, {"branches": 2, "range_cm-1": [519, 559], "kinetic_energy_percent": {"B": 87, "S": 12}}, {"branches": 4, "range_cm-1": [574, 626], "kinetic_energy_percent": {"B": 83, "S": 16}}, {"branches": 6, "range_cm-1": [639, 828], "kinetic_energy_percent": {"B": 90}}], "zero_point_energy_meV_per_atom": 75.1, "vibrational_free_energy_meV_per_atom": {"50 K": 75, "100 K": 74, "200 K": 66, "298 K": 51, "600 K": -28, "1000 K": -187}, "vibrational_entropy_J_per_K_mol_atoms": {"50 K": 1.1, "100 K": 4.2, "200 K": 11.2, "298 K": 17.5, "600 K": 31.9, "1000 K": 43.9}, "isochoric_heat_capacity_J_per_K_mol_atoms": {"50 K": 2.6, "100 K": 6.9, "200 K": 13.6, "298 K": 17.9, "600 K": 22.7, "1000 K": 24.1}, "isochoric_specific_heat_at_298_K_J_per_g_K": 0.542, "mean_on_site_force_constant_N_per_m": {"B": 242, "Se": 172, "S": 249}, "rms_displacement_along_one_axis_at_298_K_Å": {"B": 0.076, "Se": 0.086, "S": 0.07}, "rms_displacement_along_one_axis_at_0_K_Å": {"B": 0.056, "Se": 0.042, "S": 0.044}, "rms_displacement_by_axis_at_298_K_Å": {"B": {"c": 0.076, "perpendicular to c": 0.075}, "Se": {"c": 0.074, "perpendicular to c": 0.091}, "S": {"c": 0.07, "perpendicular to c": 0.069}}}, "ground_state": {"method": "r²SCAN", "program": "dft", "energy_above_hull_meV_per_atom": 59, "magnetic_order": "none"}, "notes_on_the_results": {"notes": ["The zone's boundary is listed only where a wave doubles the cell. The softest mode there has 76% of its kinetic energy on Se and 18% on S, and moves the atoms mostly perpendicular to c. Se moves furthest."]}, "run_times": {"this_property": ["r²SCAN single point (10 atoms, 6×6×6 k-mesh): 13 s on 4 vCPUs (Intel Xeon).", "r²SCAN single point, 41 runs: from 7 s (10 atoms, 6×6×6 k-mesh) to 19 s (20 atoms, 108 k-points) on 16 vCPUs (AMD EPYC), summing to 9.1 min.", "r²SCAN DFPT permittivity and Born charges with their ground state (10 atoms, 5×5×5 k-mesh, further k-points of its own for the field's response): 13 s on 16 vCPUs (AMD EPYC).", "phonopy, phonon spectrum and thermal properties from given force constants (10 atoms): 3 s on 4 vCPUs (Intel Xeon).", "phonopy, phonon density of states from given force constants (10 atoms): 2 s on 4 vCPUs (Intel Xeon).", "phonopy, phonon dispersion from given force constants (10 atoms): 1 s on 4 vCPUs (Intel Xeon).", "Together these used 2.5 vCPU-hours."]}}